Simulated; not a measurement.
{"material": "amorphous SiO₂/largely crystalline HfO₂ with an oxide layer of Sr, at 3.6×10¹⁴ cations/cm²", "family": "thinner and thicker dipole layers between amorphous silica and largely crystalline hafnia", "design": {"dopant": "Sr", "codopant": null, "share": 50, "cations": 4}, "added_cations_1e14_per_cm2": {"Sr": 3.63}, "method": "Learned potentials made this structure. NEP89 quenched the two films, and PET-MAD relaxed them, and then, with every mass set to 25 u, melted the middle of the stack at 5000 K, held it at 3200 K for 4.5 ps, cooled it to 1400 K in 9 ps and then to 100 K, and relaxed it. r²SCAN at 500 eV (PAW, Γ point, dipole correction) then relaxed it for up to 12 steps, towards 0.12 eV/Å. Atoms tagged 0 stayed where the potentials put them, and those tagged 2 moved as one body. The undoped stacks' and crystalline oxides' values were calculated beforehand in the DFT code, with the same PAW files. A threshold shift is the vacuum step of a blank, which is the same stack with a layer of HfO₂, less this stack's. The blank's layer has as many cations as this one. What HSE06 adds to the blank is taken from a blank with eight. No cell was tested for whether bonds still join the silica to the hafnia.", "check_against_measurements": "At this dose the method failed its check. With La, Al and Y, mean shifts from the blank were 0.165 V off, where predicting no shift gives 0.166, though the three came out in the measured order. From the stack with no layer, which wasn't the check's zero, they were 0.05 V off. The measured values were interpolated or scaled from other doses, and the other elements and quantities are unchecked at this one. Measured with Sr alone, in other stacks: the most negative of five caps of unknown dose (Kirsch et al., Applied Physics Letters, 2008), whose shifts were 0.25 to 0.6 V in size (Sivasubramani et al., VLSI Symposium 2007).", "limits": "There is no silicon channel, gate metal or fixed charge, and the layer was put at the interface by hand. The potentials have no explicit long-range electrostatics. PET-MAD's energies favour large dipoles more than r²SCAN's do, so it probably exaggerates differences between layers. The slab's free faces can set its gap. The melt's height is fixed by an assumed volume for each oxide, which the added thickness mostly repeats.", "note": "This is one small glass. Its step scatters from glass to glass by 0.6 to 1.2 V, depending on the layer, so only the mean of many is a prediction. A state's shares are as the DFT code divides it among the atoms, and another division would give other shares.", "zero_of_the_shifts": "The blank only adds HfO₂ to HfO₂, which should shift nothing, yet its vacuum step lies 0.21 ± 0.05 V from that of the stack with no layer, for an unknown cause. So the zero of these shifts is unsure by about that much, and those from the blank were mostly more negative than the measured ones.", "threshold_shift_of_all_cells_V": {"mean": -0.639, "standard_error": 0.076, "cells": 128, "mean_from_the_stack_with_no_layer": -0.425}, "r2SCAN": {"vacuum_step_hafnia_less_silica_eV": 0.171, "slab_gap_eV": 3.836, "highest_filled_state_shares": {"Si": 0.0, "O": 0.96, "Hf": 0.04, "Sr": 0.0}, "lowest_empty_state_shares": {"Si": 0.29, "O": 0.68, "Hf": 0.03, "Sr": 0.01}, "threshold_shift_V": -1.612, "largest_force_left_eV_per_angstrom": 0.115, "dopants": {"Sr": {"effective_coordination_number": 5.17, "oxygen_bond_angstrom": 2.524, "share_of_its_oxygens_on_Si": 0.45, "share_of_its_oxygens_on_Hf": 0.73}}, "Si_O_Si_bridges": 43, "oxygens_on_one_Si": 10, "O_O_bonds": 0}, "structure_from_the_learned_potentials": {"cell_angstrom": [10.5, 10.5, 28.0], "elements": "Si Si Si O O Si O Si O O O O O Si O Si O Si O O O Si O O Si O O O O O Si Si Si O Si Si O Si O O O O Si O Si O O O O O Si Si O O O Si Si O O O Si O O Si O O O O O O O O O O Hf O Hf Hf Hf O O Hf O O O O O O Hf Hf O Hf Hf O O Hf Hf O O Hf Hf Hf O O O Hf O Hf O Hf Hf O O O O O Hf O O Hf O O O O O O O O O O Hf O O O O O Hf O O Hf O O O Hf Sr O Sr O O Sr O Sr", "tags": "01111111100001010101110111110010001100111110011111000000000100001001011121112222112112211221212212122121211122121112112211112121121122212122222111111111", "positions_angstrom": [[6.223, 4.49, 6.627], [5.567, 4.47, 9.517], [7.937, 2.865, 10.451], [6.692, 6.545, 14.176], [0.075, 7.688, 10.946], [2.564, 5.285, 10.083], [1.161, 4.615, 9.567], [3.137, 4.981, 13.221], [4.148, 6.14, 13.647], [4.187, 0.811, 5.976], [7.568, 8.087, 6.078], [6.368, 3.982, 8.155], [7.666, 4.291, 5.879], [4.096, 9.529, 11.328], [9.73, 7.758, 7.559], [7.015, 1.962, 13.257], [4.166, 2.169, 8.171], [8.528, 10.206, 12.265], [9.373, 4.705, 7.814], [10.059, 0.208, 11.965], [5.44, 1.6, 12.937], [3.847, 2.012, 13.19], [4.89, 8.663, 6.432], [1.793, 4.891, 14.087], [9.105, 7.411, 11.677], [5.86, 5.929, 10.101], [7.833, 7.419, 10.668], [7.437, 10.336, 11.016], [3.679, 10.112, 8.27], [10.27, 10.38, 7.287], [7.506, 0.169, 9.401], [9.988, 9.17, 8.301], [6.169, 7.696, 6.887], [6.127, 0.39, 8.452], [6.319, 7.464, 10.067], [5.223, 6.5, 14.835], [9.416, 6.224, 5.53], [9.2, 7.764, 6.025], [8.049, 2.502, 12.036], [3.906, 4.53, 9.5], [4.699, 7.897, 15.467], [2.526, 5.149, 11.694], [1.466, 8.153, 10.177], [8.571, 9.499, 8.978], [10.389, 3.931, 8.826], [5.177, 8.394, 10.783], [8.129, 1.667, 9.386], [9.363, 3.677, 10.135], [2.374, 6.868, 9.725], [8.75, 8.644, 12.702], [9.216, 4.729, 6.183], [3.746, 9.859, 6.65], [6.428, 7.874, 8.511], [5.076, 3.48, 6.022], [2.205, 9.547, 6.109], [0.645, 10.102, 5.954], [0.906, 2.618, 6.284], [0.977, 9.071, 8.921], [0.717, 1.18, 5.482], [6.403, 3.45, 10.483], [3.995, 2.358, 6.55], [5.842, 6.102, 6.589], [2.51, 2.918, 6.158], [4.596, 0.791, 8.933], [4.43, 0.445, 10.497], [0.59, 2.769, 7.904], [10.373, 3.712, 5.608], [2.645, 1.643, 12.132], [10.183, 8.895, 5.259], [9.216, 6.076, 12.571], [8.019, 5.879, 16.549], [4.036, 9.761, 12.881], [9.781, 4.751, 20.919], [6.239, 0.113, 17.293], [6.31, 1.84, 18.52], [4.617, 0.736, 19.205], [1.032, 0.616, 21.212], [6.281, 8.525, 22.309], [2.777, 3.278, 22.311], [6.281, 9.998, 20.92], [4.488, 5.787, 18.85], [9.13, 6.723, 17.99], [6.281, 2.026, 20.727], [2.291, 6.543, 16.365], [1.066, 0.127, 19.177], [4.529, 1.981, 22.684], [1.031, 1.986, 22.684], [1.247, 3.218, 16.472], [6.298, 5.021, 17.86], [9.781, 3.28, 22.312], [2.782, 10.001, 20.926], [9.762, 10.129, 18.45], [6.278, 3.277, 22.311], [9.692, 4.442, 14.819], [1.031, 7.234, 22.685], [9.784, 8.529, 22.313], [6.387, 9.125, 18.687], [2.781, 2.029, 20.726], [7.726, 0.45, 13.496], [4.531, 0.614, 21.211], [4.529, 5.863, 21.205], [1.55, 1.345, 15.849], [6.284, 7.275, 20.722], [4.376, 8.682, 18.913], [8.027, 1.982, 22.683], [1.348, 0.319, 12.925], [5.131, 5.522, 16.17], [0.857, 5.099, 15.936], [8.032, 7.232, 22.678], [1.03, 5.868, 21.209], [8.584, 6.078, 14.604], [1.027, 4.428, 22.738], [10.251, 6.983, 15.33], [0.088, 8.41, 17.622], [2.806, 8.984, 17.031], [4.53, 4.423, 22.733], [1.226, 8.263, 16.021], [8.025, 0.615, 19.106], [9.787, 2.031, 20.728], [2.782, 8.527, 22.311], [2.828, 1.202, 17.35], [10.308, 0.607, 16.781], [2.446, 9.122, 11.067], [7.484, 3.276, 17.764], [8.029, 4.424, 22.734], [6.169, 7.476, 17.642], [9.783, 10.001, 20.925], [8.355, 8.594, 18.611], [7.855, 5.74, 19.119], [6.28, 4.748, 20.919], [2.984, 10.19, 18.619], [1.356, 9.775, 14.663], [4.532, 7.23, 22.678], [2.78, 7.278, 20.725], [9.792, 7.28, 20.726], [5.078, 3.355, 18.182], [8.03, 5.863, 21.207], [0.588, 1.768, 14.011], [2.778, 4.751, 20.923], [8.031, 0.613, 21.212], [4.533, 9.671, 22.736], [8.03, 9.673, 22.737], [1.033, 9.677, 22.741], [4.14, 7.25, 17.435], [2.809, 3.423, 18.581], [3.31, 1.368, 14.599], [5.177, 10.168, 14.977], [3.974, 3.618, 13.253], [0.178, 5.488, 17.827], [8.882, 2.517, 16.043], [7.164, 2.853, 14.525], [0.066, 3.828, 12.592]]}, "structure_after_r2SCAN": {"cell_angstrom": [10.5, 10.5, 28.0], "elements": "Si Si Si O O Si O Si O O O O O Si O Si O Si O O O Si O O Si O O O O O Si Si Si O Si Si O Si O O O O Si O Si O O O O O Si Si O O O Si Si O O O Si O O Si O O O O O O O O O O Hf O Hf Hf Hf O O Hf O O O O O O Hf Hf O Hf Hf O O Hf Hf O O Hf Hf Hf O O O Hf O Hf O Hf Hf O O O O O Hf O O Hf O O O O O O O O O O Hf O O O O O Hf O O Hf O O O Hf Sr O Sr O O Sr O Sr", "tags": "01111111100001010101110111110010001100111110011111000000000100001001011121112222112112211221212212122121211122121112112211112121121122212122222111111111", "positions_angstrom": [[6.223, 4.49, 6.627], [5.592, 4.481, 9.529], [7.971, 2.874, 10.48], [6.936, 6.67, 14.032], [0.14, 7.597, 10.819], [2.606, 5.297, 9.999], [1.182, 4.582, 9.588], [3.384, 5.12, 13.085], [4.377, 6.287, 13.537], [4.187, 0.811, 5.976], [7.568, 8.087, 6.078], [6.368, 3.982, 8.155], [7.666, 4.291, 5.879], [4.091, 9.534, 11.322], [9.73, 7.758, 7.559], [7.121, 1.891, 13.256], [4.166, 2.169, 8.171], [8.687, 10.184, 12.24], [9.373, 4.705, 7.814], [10.22, 0.184, 11.968], [5.55, 1.598, 12.824], [4.001, 2.198, 12.984], [4.89, 8.663, 6.432], [2.094, 4.93, 14.016], [9.184, 7.37, 11.569], [5.828, 5.955, 10.102], [7.872, 7.396, 10.612], [7.546, 10.34, 11.022], [3.679, 10.112, 8.27], [10.27, 10.38, 7.287], [7.521, 0.184, 9.414], [9.988, 9.17, 8.301], [6.169, 7.696, 6.887], [6.127, 0.39, 8.452], [6.338, 7.475, 10.08], [5.476, 6.686, 14.705], [9.416, 6.224, 5.53], [9.2, 7.764, 6.025], [8.12, 2.513, 12.052], [3.933, 4.509, 9.44], [4.969, 8.1, 15.309], [2.649, 5.354, 11.611], [1.525, 8.086, 10.078], [8.571, 9.499, 8.978], [10.389, 3.931, 8.826], [5.259, 8.436, 10.865], [8.123, 1.69, 9.385], [9.388, 3.675, 10.129], [2.392, 6.83, 9.488], [8.894, 8.595, 12.626], [9.216, 4.729, 6.183], [3.746, 9.859, 6.65], [6.428, 7.874, 8.511], [5.076, 3.48, 6.022], [2.205, 9.547, 6.109], [0.645, 10.102, 5.954], [0.906, 2.618, 6.284], [0.977, 9.071, 8.921], [0.717, 1.18, 5.482], [6.453, 3.491, 10.498], [3.995, 2.358, 6.55], [5.842, 6.102, 6.589], [2.51, 2.918, 6.158], [4.596, 0.791, 8.933], [4.45, 0.438, 10.488], [0.59, 2.769, 7.904], [10.373, 3.712, 5.608], [2.748, 1.863, 11.969], [10.183, 8.895, 5.259], [9.333, 6.035, 12.438], [8.32, 6.224, 16.429], [3.804, 9.926, 12.835], [10.051, 5.074, 20.785], [6.448, 0.345, 17.226], [6.557, 2.109, 18.394], [4.824, 1.074, 19.072], [1.302, 0.939, 21.078], [6.551, 8.847, 22.175], [3.047, 3.601, 22.177], [6.551, 10.321, 20.785], [4.756, 6.059, 18.746], [9.408, 7.022, 17.901], [6.55, 2.349, 20.592], [2.582, 6.743, 16.238], [1.35, 0.44, 19.03], [4.799, 2.304, 22.55], [1.301, 2.309, 22.55], [1.467, 3.476, 16.427], [6.568, 5.295, 17.767], [10.05, 3.603, 22.177], [3.052, 10.324, 20.791], [10.022, 10.416, 18.364], [6.548, 3.6, 22.176], [9.9, 4.679, 14.742], [1.301, 7.557, 22.55], [10.054, 8.852, 22.179], [6.655, 9.35, 18.606], [3.051, 2.351, 20.592], [7.858, 0.399, 13.457], [4.8, 0.937, 21.076], [4.798, 6.186, 21.07], [1.71, 1.625, 15.747], [6.554, 7.598, 20.588], [4.651, 8.953, 18.798], [8.296, 2.304, 22.548], [1.569, 0.47, 12.876], [5.406, 5.747, 16.064], [1.116, 5.34, 15.819], [8.302, 7.554, 22.544], [1.3, 6.191, 21.074], [8.86, 6.354, 14.488], [1.297, 4.751, 22.603], [10.6, 7.225, 15.088], [0.35, 8.701, 17.476], [3.112, 9.19, 16.912], [4.799, 4.746, 22.598], [1.514, 8.473, 15.923], [8.302, 0.922, 18.966], [10.057, 2.354, 20.593], [3.051, 8.85, 22.177], [3.134, 1.354, 17.091], [10.504, 0.917, 16.701], [2.546, 8.995, 10.944], [7.746, 3.576, 17.681], [8.299, 4.747, 22.599], [6.438, 7.727, 17.522], [10.053, 10.324, 20.79], [8.628, 8.878, 18.508], [8.128, 6.035, 18.998], [6.55, 5.071, 20.785], [3.26, 10.448, 18.491], [1.6, 10.046, 14.67], [4.802, 7.552, 22.544], [3.049, 7.601, 20.59], [10.061, 7.603, 20.591], [5.341, 3.629, 18.047], [8.299, 6.186, 21.072], [0.732, 1.934, 13.903], [3.048, 5.074, 20.788], [8.3, 0.936, 21.077], [4.803, 9.994, 22.602], [8.299, 9.996, 22.602], [1.303, 10.0, 22.607], [4.419, 7.497, 17.312], [3.089, 3.706, 18.458], [3.404, 1.687, 14.41], [5.073, 10.468, 15.098], [4.273, 3.791, 12.919], [0.461, 5.805, 17.692], [9.072, 2.762, 15.961], [7.192, 2.689, 14.594], [0.278, 3.948, 12.527]]}, "run_times": ["melt and quench of 2 cells with the learned potential PET-MAD, 64 runs (152 atoms): 2,214 to 6,472 s each on 4 vCPUs (AMD EPYC, Intel Xeon).", "r²SCAN relaxation, 128 runs (152 atoms): 79 to 532 s each on 16 vCPUs (AMD EPYC, Intel Xeon).", "HSE06 single point, 4 runs (152 atoms): 392 to 471 s each on 16 vCPUs (AMD EPYC)."]}